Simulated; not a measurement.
{"title": "Infrared bands before and after a step. Si₂H₆(g) → Si₂H₅* + H*, at the two atoms of one dimer (bare Si and bare Si) on Si₀.₂₅Ge₀.₇₅(001)-2×1", "sort": "dissociative adsorption", "process": "epitaxy on Si₀.₂₅Ge₀.₇₅ from the vapour, or its doping, pretreatment or contamination", "equation": "Si₂H₆(g) → Si₂H₅* + H*", "surface": "Si₀.₂₅Ge₀.₇₅(001)-2×1: rows of dimers, eight to a cell. It is clean. The site is the two atoms of one dimer (Si and Si), which are bare. In the equation, * marks a group on the surface.", "molecules": ["disilane"], "series": [{"series": "dissociative adsorption, as the crystal changes (reaction: Si₂H₆(g) → Si₂H₅* + H*; face: (001)-2×1; cover of the other sites: none; site: the two atoms of one dimer)", "what_changes": "the crystal", "here": "Si₀.₂₅Ge₀.₇₅, at the two atoms of one dimer (bare Si and bare Si)"}, {"series": "dissociative adsorption, as the reaction changes (crystal: Si₀.₂₅Ge₀.₇₅; face: (001)-2×1; cover of the other sites: none; at the two atoms of one dimer (bare Si and bare Si))", "what_changes": "the reaction", "here": "Si₂H₆(g) → Si₂H₅* + H*"}, {"series": "dissociative adsorption, as the strain changes (reaction: Si₂H₆(g) → Si₂H₅* + H*; crystal: Si₀.₂₅Ge₀.₇₅; face: (001)-2×1; cover of the other sites: none; at the two atoms of one dimer (bare Si and bare Si))", "what_changes": "the strain", "here": "none"}], "method": {"structures": "The slab has 7 atomic layers, and was built at the weighted mean of the r²SCAN+rVV10 lattice constants of Si and Ge. Its atoms are in one fixed random arrangement, apart from the site's, and other arrangements would give other values. Its lowest two layers are held, as is the underside's ending of H. The top's reconstruction and cover were chosen, and weren't tested against others. A learned potential (or in a few steps a rule) proposed the step's product, and r²SCAN+rVV10 in our DFT code relaxed it and the surface before the step. Lower forms may exist. The periodic cell is 15.84 by 15.84 Å at 90°, with about 10 Å of vacuum along z. For this record each method relaxed all but the 64 held atoms again, in that same cell, by our quasi-Newton optimiser on VASP's forces, to 0.015 eV/Å unless a doubt says otherwise.", "dft": "Plane-wave PAW DFT in VASP 6.6.1, with a cutoff of 520 eV, the single k-point (0.25, 0.25), Gaussian smearing of 0.02 eV, a dipole correction, and no spin unless a note says so. The slab's Ge has no semicore shells, but for some or all of the atoms that move. A value is r²SCAN+rVV10's unless it names another method.", "vibrations": "Each method's force constants are from central differences of its forces, at ±0.03 Å, or ±0.015 Å for an H on C, N, O, F or another H. Only the atoms whose positions are listed move: the added and the reacting groups, some other groups whose bond to H the step stretches, shortens or turns, and some of the atoms that hold them. The others are held in place, and atoms that a translation of the slab relates share their constants.", "bands": "A band gathers nearby modes with one assignment, and gives their summed intensity and their mean wavenumber, weighted by the intensities of r²SCAN+rVV10's modes. Another method's modes, and those with every moving H replaced by D, are matched by overlap, and left out where that is poor. Modes under 300 cm⁻¹ aren't given, nor the slab's own, nor most that are dark because like groups move out of phase. A band's coupling is the kinetic energy that the held neighbours would have as free masses, as a share of its own. It's stated from 4%, where the band is less sure, and the band is left out from 8%, or from 30% for a ligand's own motion. Some that are given still lie among the slab's own phonons, and would mix with them.", "assignments": "Our code makes the assignments, by each bond's share of the potential energy and the bends' kinetic energies. Shares are rough for bends, and for bonds in a ring or a bridge, so a name with a share under half is unsure too. “On” lists a group's bonded neighbours, and a dash says nothing of a bond's order. Symmetric and antisymmetric compare a bridge's bonds to like atoms, and otherwise the like bonds of the atom that is named first. A force constant is the Cartesian one between the bond's two atoms, along the bond, and not a valence one.", "intensities": "An intensity is the usual double-harmonic one, per mole of cells, for only the named directions of the field. The normal one is from the slope of the whole cell's dipole, so it includes the slab's screening, and is that for a field in the vacuum. That slope is found from the forces in fields of ±0.1 V/Å. The in-plane one sums both directions, from PBEsol's Born charges by perturbation theory, with no dipole correction. These are rough on so few k-points, and what their sum misses zero by is taken off the slab's own heavy atoms. ", "anharmonicity": "“With anharmonicity” is an estimate for stretches of H, which takes each bond as a Morse oscillator whose exponent is from DFT's forces at ±0.06 Å, with one exponent for all of a carbon's H. It's rough for hydrogen-bonded groups."}, "known_errors": ["Against 31 measured bands of groups on semiconductors, r²SCAN+rVV10's wavenumbers (with anharmonicity for stretches of H, and otherwise harmonic) are a median 0.6% off, or 12 cm⁻¹, with 12 too high. 30 are within 6%, and the worst is 7% off. Of 23 differences of 20 cm⁻¹ or more between like bands, 23 have the right sign, and their median error is 30%. That passed our marks, which were a median of 2.5%, nine in ten within 6%, four signs in five, and differences to 50%.", "Intensities weren't checked on surfaces. In 21 measured bands of 8 small gases, r²SCAN+rVV10's are a median 18% off, and lie between 0.7 and 1.6 times the measured ones, which are themselves unsure by 10 to 20%.", "On 10 structures, letting one more shell of atoms move moved the bands above 1200 cm⁻¹ by a median of under 0.1% (at most 0.9%), and moved or split the lower ones by a median 0.7% (at most 7.4%). The former's intensities of over 10 km/mol changed by a median of under 1% (at most 87%).", "On 10 structures, a cutoff of 800 eV with finer grids (or on a metal a finer k-mesh and semicore shells) moved the bands above 1200 cm⁻¹ by a median 0.4% (at most 0.9%), and moved or split the lower ones by a median 0.2% (at most 2.1%). The former's intensities of over 10 km/mol changed by a median 3% (at most 25%).", "Wavenumbers are unscaled, and are for this one structure at rest, with its periodic images moving in phase. Overtones, Fermi resonances, line widths, temperature, other conformers and sites, and coupling to groups that are held are all left out."], "after_the_step": {"moving_atoms": "Si₄H₆", "modes_given": "18 of 30", "bands": [{"assignment": "antisymmetric Si–H stretch of SiH₃ on Si", "at": "Si145", "modes": 1, "harmonic_per_cm": {"r²SCAN+rVV10": 2220, "rev-vdW-DF2": 2147, "PBEsol": 2148}, "with_anharmonicity_per_cm": 2142, "harmonic_with_D_per_cm": 1604, "normal_intensity_km_per_mol": {"r²SCAN+rVV10": 34, "rev-vdW-DF2": 36, "PBEsol": 24}, "in_plane_intensity_km_per_mol": {"PBEsol": 26}, "bond_Å": {"r²SCAN+rVV10": 1.484, "rev-vdW-DF2": 1.496, "PBEsol": 1.5}, "force_constant_eV_per_Å2": 16.8}, {"assignment": "Si–H stretch of SiH₃ on Si", "at": "Si145", "modes": 1, "harmonic_per_cm": {"r²SCAN+rVV10": 2205, "rev-vdW-DF2": 2130, "PBEsol": 2114}, "with_anharmonicity_per_cm": 2127, "harmonic_with_D_per_cm": 1577, "normal_intensity_km_per_mol": {"r²SCAN+rVV10": 5.9, "rev-vdW-DF2": 4.0, "PBEsol": 8.3}, "in_plane_intensity_km_per_mol": {"PBEsol": 7.7}, "bond_Å": {"r²SCAN+rVV10": 1.484, "rev-vdW-DF2": 1.497, "PBEsol": 1.5}, "force_constant_eV_per_Å2": 16.6}, {"assignment": "antisymmetric Si–H stretch of SiH₂ on two Si", "at": "Si146", "modes": 1, "harmonic_per_cm": {"r²SCAN+rVV10": 2190, "rev-vdW-DF2": 2119, "PBEsol": 2129}, "with_anharmonicity_per_cm": 2113, "harmonic_with_D_per_cm": 1583, "normal_intensity_km_per_mol": {"r²SCAN+rVV10": 0.1, "rev-vdW-DF2": 0.1, "PBEsol": 0.2}, "in_plane_intensity_km_per_mol": {"PBEsol": 94}, "bond_Å": {"r²SCAN+rVV10": 1.489, "rev-vdW-DF2": 1.501, "PBEsol": 1.503}, "force_constant_eV_per_Å2": 16.4}, {"assignment": "symmetric Si–H stretch of SiH₂ on two Si", "at": "Si146", "modes": 1, "harmonic_per_cm": {"r²SCAN+rVV10": 2175, "rev-vdW-DF2": 2102, "PBEsol": 2104}, "with_anharmonicity_per_cm": 2098, "harmonic_with_D_per_cm": 1556, "normal_intensity_km_per_mol": {"r²SCAN+rVV10": 24, "rev-vdW-DF2": 25, "PBEsol": 17}, "in_plane_intensity_km_per_mol": {"PBEsol": 4.6}, "bond_Å": {"r²SCAN+rVV10": 1.489, "rev-vdW-DF2": 1.501, "PBEsol": 1.505}, "force_constant_eV_per_Å2": 16.3}, {"assignment": "Si–H stretch of SiH on two Ge and Si", "at": "Si11", "modes": 1, "harmonic_per_cm": {"r²SCAN+rVV10": 2152, "rev-vdW-DF2": 2065, "PBEsol": 2084}, "with_anharmonicity_per_cm": 2072, "harmonic_with_D_per_cm": 1548, "normal_intensity_km_per_mol": {"r²SCAN+rVV10": 10, "rev-vdW-DF2": 11, "PBEsol": 9.0}, "in_plane_intensity_km_per_mol": {"PBEsol": 6.4}, "bond_Å": {"r²SCAN+rVV10": 1.493, "rev-vdW-DF2": 1.508, "PBEsol": 1.508}, "force_constant_eV_per_Å2": 16.1}, {"assignment": "Si–H stretch of SiH₃ on Si", "at": "Si145", "modes": 1, "harmonic_per_cm": {"r²SCAN+rVV10": 1981, "rev-vdW-DF2": 1919, "PBEsol": 1743}, "with_anharmonicity_per_cm": 1879, "harmonic_with_D_per_cm": 1423, "normal_intensity_km_per_mol": {"r²SCAN+rVV10": 48, "rev-vdW-DF2": 41, "PBEsol": 60}, "in_plane_intensity_km_per_mol": {"PBEsol": 1200}, "bond_Å": {"r²SCAN+rVV10": 1.513, "rev-vdW-DF2": 1.525, "PBEsol": 1.564}, "force_constant_eV_per_Å2": 13.2}, {"assignment": "antisymmetric deformation of SiH₃ on Si", "at": "Si145", "share_percent": 64, "mixed_with": "scissor of SiH₂ on two Si (33%)", "modes": 3, "harmonic_per_cm": {"r²SCAN+rVV10": 918, "rev-vdW-DF2": 887, "PBEsol": 862}, "range_per_cm": [897, 922], "harmonic_with_D_per_cm": 661, "normal_intensity_km_per_mol": {"r²SCAN+rVV10": 64, "rev-vdW-DF2": 57, "PBEsol": 59}, "in_plane_intensity_km_per_mol": {"PBEsol": 200}}, {"assignment": "umbrella of SiH₃ on Si", "at": "Si145", "modes": 1, "harmonic_per_cm": {"r²SCAN+rVV10": 829, "rev-vdW-DF2": 804, "PBEsol": 746}, "harmonic_with_D_per_cm": 622, "normal_intensity_km_per_mol": {"r²SCAN+rVV10": 8.4, "rev-vdW-DF2": 8.4, "PBEsol": 12}, "in_plane_intensity_km_per_mol": {"PBEsol": 500}}, {"assignment": "twist of SiH₂ on two Si", "at": "Si146", "share_percent": 40, "mixed_with": "wag of SiH₂ on two Si (30%); rock of SiH₃ on Si (26%)", "modes": 1, "harmonic_per_cm": {"r²SCAN+rVV10": 677, "rev-vdW-DF2": 650}, "normal_intensity_km_per_mol": {"r²SCAN+rVV10": 2.8, "rev-vdW-DF2": 2.2}}, {"assignment": "wag of SiH₂ on two Si", "at": "Si146", "share_percent": 49, "mixed_with": "twist of SiH₂ on two Si (26%)", "modes": 1, "harmonic_per_cm": {"r²SCAN+rVV10": 671, "rev-vdW-DF2": 644}, "normal_intensity_km_per_mol": {"r²SCAN+rVV10": 3.5, "rev-vdW-DF2": 3.7}}, {"assignment": "bend of SiH on two Ge and Si", "at": "Si11", "modes": 2, "harmonic_per_cm": {"r²SCAN+rVV10": 610, "rev-vdW-DF2": 580, "PBEsol": 571}, "harmonic_with_D_per_cm": 458, "normal_intensity_km_per_mol": {"r²SCAN+rVV10": 0.2, "rev-vdW-DF2": 0.1, "PBEsol": 0.1}, "in_plane_intensity_km_per_mol": {"PBEsol": 780}}, {"assignment": "rock of SiH₃ on Si", "at": "Si145", "share_percent": 50, "modes": 2, "harmonic_per_cm": {"r²SCAN+rVV10": 511, "rev-vdW-DF2": 492, "PBEsol": 499}, "range_per_cm": [487, 513], "harmonic_with_D_per_cm": 406, "normal_intensity_km_per_mol": {"r²SCAN+rVV10": 4.6, "rev-vdW-DF2": 4.3, "PBEsol": 1.9}, "in_plane_intensity_km_per_mol": {"PBEsol": 260}}, {"assignment": "Si–Si stretch of SiH₂ on two Si", "at": "Si146", "share_percent": 50, "mixed_with": "Si–Si stretch of SiH₃ on Si (28%); motion of the slab's own bonds (18%)", "modes": 1, "harmonic_per_cm": {"r²SCAN+rVV10": 471, "rev-vdW-DF2": 453, "PBEsol": 458}, "harmonic_with_D_per_cm": 424, "normal_intensity_km_per_mol": {"r²SCAN+rVV10": 0.3, "rev-vdW-DF2": 0.4, "PBEsol": 2.0}, "in_plane_intensity_km_per_mol": {"PBEsol": 28}, "bond_Å": {"r²SCAN+rVV10": 2.336, "rev-vdW-DF2": 2.347, "PBEsol": 2.342}, "force_constant_eV_per_Å2": 8.9}, {"assignment": "Si–Si stretch of SiH₃ on Si", "at": "Si145", "share_percent": 48, "mixed_with": "motion of the slab's own bonds (47%)", "modes": 1, "harmonic_per_cm": {"r²SCAN+rVV10": 406, "rev-vdW-DF2": 394, "PBEsol": 395}, "harmonic_with_D_per_cm": 383, "normal_intensity_km_per_mol": {"r²SCAN+rVV10": 0.1, "rev-vdW-DF2": 0.0, "PBEsol": 0.1}, "in_plane_intensity_km_per_mol": {"PBEsol": 18}, "bond_Å": {"r²SCAN+rVV10": 2.344, "rev-vdW-DF2": 2.354, "PBEsol": 2.357}, "force_constant_eV_per_Å2": 9.2}], "agreement": "rev-vdW-DF2's wavenumbers lie a mean 3.6% below r²SCAN+rVV10's, and it agrees on the order of 22 of 22 pairs of bands 20 to 200 cm⁻¹ apart. PBEsol's wavenumbers lie a mean 4.9% below r²SCAN+rVV10's, and it agrees on the order of 15 of 15 pairs of bands 20 to 200 cm⁻¹ apart.", "positions_Å": "Si11 8.68 7.96 14.01; Si12 11.09 7.94 14.03; Si145 14.30 8.54 16.16; Si146 12.05 7.88 16.15; H147 8.22 8.00 15.43; H148 11.91 6.51 16.72; H149 11.36 8.84 17.06; H150 15.16 7.69 15.24; H151 14.39 9.93 15.66; H152 14.90 8.46 17.51"}, "difference_spectrum": {"about": "r²SCAN+rVV10's harmonic spectrum of the moving groups alone, after the step less before, for a field along the normal, with Gaussian lines 20 cm⁻¹ wide at half height. These are its largest peaks above 990 cm⁻¹ that come from the bands given, each as the km/mol of one line of the same height. A band that only shifts makes a loss beside a gain, though one of the two can be too low or too weak to be listed. Gases aren't included. Nor are any groups that were held, whose intensities can change by as much or more, as an adsorbate screens or turns them.", "peaks": [{"per_cm": 2219, "gain": 35, "mostly": "antisymmetric Si–H stretch of SiH₃ on Si"}, {"per_cm": 2175, "gain": 24, "mostly": "symmetric Si–H stretch of SiH₂ on two Si"}, {"per_cm": 2154, "gain": 11, "mostly": "Si–H stretch of SiH on two Ge and Si"}, {"per_cm": 1981, "gain": 48, "mostly": "Si–H stretch of SiH₃ on Si"}]}, "notes": ["No bands were calculated before the step, where the reacting site has only bare atoms."], "run_times": ["r²SCAN+rVV10 relaxation in VASP, after a rough warm-up in PBEsol (152 atoms): 1,419 s on 32 vCPUs (AMD EPYC).", "r²SCAN+rVV10 force constants and dipole derivatives by finite differences in VASP, after a rough warm-up in PBEsol, 3 runs (152 atoms): 5,238 to 10,318 s each on 32 vCPUs (AMD EPYC, Intel Xeon).", "r²SCAN+rVV10 forces in two fields along the normal in VASP, after a rough warm-up in PBEsol (152 atoms): 1,589 s on 32 vCPUs (AMD EPYC).", "rev-vdW-DF2 relaxation in VASP, after a rough warm-up in PBEsol (152 atoms): 1,711 s on 16 vCPUs (AMD EPYC).", "rev-vdW-DF2 force constants and dipole derivatives by finite differences in VASP, after a rough warm-up in PBEsol, 2 runs (152 atoms): 6,925 to 14,127 s each on 16 vCPUs (AMD EPYC).", "rev-vdW-DF2 forces in two fields along the normal in VASP, after a rough warm-up in PBEsol (152 atoms): 1,444 s on 16 vCPUs (AMD EPYC).", "PBEsol relaxation in VASP, after a rough warm-up in PBEsol (152 atoms): 1,956 s on 16 vCPUs (AMD EPYC).", "PBEsol force constants and dipole derivatives by finite differences in VASP, after a rough warm-up in PBEsol, 2 runs (152 atoms): 4,291 to 7,328 s each on 16 vCPUs (AMD EPYC).", "PBEsol Born charges by perturbation theory in VASP, after a rough warm-up in PBEsol (152 atoms): 3,448 s on 16 vCPUs (AMD EPYC).", "PBEsol forces in two fields along the normal in VASP, after a rough warm-up in PBEsol (152 atoms): 1,050 s on 16 vCPUs (AMD EPYC)."]}